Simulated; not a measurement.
{"series": "on bare Ir(111): HY dissociates at a bond to H", "what_changes": "the molecule HY", "about": "These values are gathered from the members' own records, and the series may have further members that aren't given here. A pair of members is compared in the methods that have both. The methods disagree on it if two put it in opposite orders, each by more than any stated margin, and it's otherwise too close to tell if one is within that margin. Signs are counted likewise. A percentage is null where the mean size is within the margin. Agreement between methods doesn't show that they're right.", "quantities": [{"quantity": "the barrier from the lowest earlier minimum on the surface to the saddle, in eV", "methods_and_checks": ["Plane-wave PAW DFT on slabs in the DFT code, with no zero-point terms. A learned potential proposed the structures, r²SCAN+rVV10 converged them, and any other method is a single point on those. This sort of step missed our check against measurements. Against 10 barriers from the gas to the dissociation of H₂, CH₄ and NH₃ on elemental metals, derived from experiments, r²SCAN+rVV10 was off by 0.34 eV on average (55% of their mean size), and too low in 9. Of 24 differences over 0.3 eV between those cases, r²SCAN+rVV10 had the right sign in 24, and was off by 0.26 eV (35%) on average. Most of the references are for a rigid face, where ours relaxes. That of H₂ on Ru is on the way in from the gas, where ours is a later saddle. No precursor was checked. RPBE has no dispersion term, so can put a state that dispersion binds, as it does a large adsorbed molecule, far too high. The methods' agreement is therefore also counted without it."], "members": [{"member": "H₂", "note": "A path with no barrier was found."}, {"member": "H₂O", "r²SCAN+rVV10": 0.91, "rev-vdW-DF2": 0.83, "RPBE": 0.9}, {"member": "NH₃", "r²SCAN+rVV10": 1.44, "rev-vdW-DF2": 1.34, "RPBE": 1.4}, {"member": "N₂H₄", "r²SCAN+rVV10": 0.76, "rev-vdW-DF2": 0.71, "RPBE": 0.75}], "agreement": {"margin": 0.03, "all methods but RPBE": {"on_each_member's_sign": {"agree": 3, "disagree": 0}, "on_each_pair's_order": {"agree": 3, "disagree": 0}}, "all methods": {"on_each_member's_sign": {"agree": 3, "disagree": 0}, "on_each_pair's_order": {"agree": 3, "disagree": 0}}, "rev-vdW-DF2 against r²SCAN+rVV10": {"on_each_member's_sign": {"agree": 3, "disagree": 0}, "on_each_pair's_order": {"agree": 3, "disagree": 0}, "mean_difference": -0.0767, "mean_absolute_difference_as_percent_of_the_mean_size": 7.4, "mean_absolute_difference_in_changes_between_members_as_percent_of_their_mean_size": 7.4}, "RPBE against r²SCAN+rVV10": {"on_each_member's_sign": {"agree": 3, "disagree": 0}, "on_each_pair's_order": {"agree": 3, "disagree": 0}, "mean_difference": -0.02, "mean_absolute_difference_as_percent_of_the_mean_size": 1.9, "mean_absolute_difference_in_changes_between_members_as_percent_of_their_mean_size": 4.4}}}, {"quantity": "the largest rise on the whole way from the reactants to the products, any desorption included, in eV", "methods_and_checks": ["Plane-wave PAW DFT on slabs in the DFT code, with no zero-point terms. A learned potential proposed the structures, r²SCAN+rVV10 converged them, and any other method is a single point on those. This sort of step missed our check against measurements. Against 10 barriers from the gas to the dissociation of H₂, CH₄ and NH₃ on elemental metals, derived from experiments, r²SCAN+rVV10 was off by 0.34 eV on average (55% of their mean size), and too low in 9. Of 24 differences over 0.3 eV between those cases, r²SCAN+rVV10 had the right sign in 24, and was off by 0.26 eV (35%) on average. Most of the references are for a rigid face, where ours relaxes. That of H₂ on Ru is on the way in from the gas, where ours is a later saddle. No precursor was checked. RPBE has no dispersion term, so can put a state that dispersion binds, as it does a large adsorbed molecule, far too high. The methods' agreement is therefore also counted without it."], "members": [{"member": "H₂", "note": "No saddle was found.", "r²SCAN+rVV10": 0.0}, {"member": "H₂O", "r²SCAN+rVV10": 0.91, "rev-vdW-DF2": 0.83, "RPBE": 0.9}, {"member": "NH₃", "r²SCAN+rVV10": 1.44, "rev-vdW-DF2": 1.34, "RPBE": 1.4}, {"member": "N₂H₄", "r²SCAN+rVV10": 0.76, "rev-vdW-DF2": 0.71, "RPBE": 0.75}], "agreement": {"margin": 0.03, "all methods but RPBE": {"on_each_member's_sign": {"agree": 3, "disagree": 0}, "on_each_pair's_order": {"agree": 3, "disagree": 0}}, "all methods": {"on_each_member's_sign": {"agree": 3, "disagree": 0}, "on_each_pair's_order": {"agree": 3, "disagree": 0}}, "rev-vdW-DF2 against r²SCAN+rVV10": {"on_each_member's_sign": {"agree": 3, "disagree": 0}, "on_each_pair's_order": {"agree": 3, "disagree": 0}, "mean_difference": -0.0767, "mean_absolute_difference_as_percent_of_the_mean_size": 7.4, "mean_absolute_difference_in_changes_between_members_as_percent_of_their_mean_size": 7.4}, "RPBE against r²SCAN+rVV10": {"on_each_member's_sign": {"agree": 3, "disagree": 0}, "on_each_pair's_order": {"agree": 3, "disagree": 0}, "mean_difference": -0.02, "mean_absolute_difference_as_percent_of_the_mean_size": 1.9, "mean_absolute_difference_in_changes_between_members_as_percent_of_their_mean_size": 4.4}}}, {"quantity": "the saddle's energy from the gas, in eV", "methods_and_checks": ["Plane-wave PAW DFT on slabs in the DFT code, with no zero-point terms. A learned potential proposed the structures, r²SCAN+rVV10 converged them, and any other method is a single point on those. This sort of step missed our check against measurements. Against 10 barriers from the gas to the dissociation of H₂, CH₄ and NH₃ on elemental metals, derived from experiments, r²SCAN+rVV10 was off by 0.34 eV on average (55% of their mean size), and too low in 9. Of 24 differences over 0.3 eV between those cases, r²SCAN+rVV10 had the right sign in 24, and was off by 0.26 eV (35%) on average. Most of the references are for a rigid face, where ours relaxes. That of H₂ on Ru is on the way in from the gas, where ours is a later saddle. No precursor was checked. RPBE has no dispersion term, so can put a state that dispersion binds, as it does a large adsorbed molecule, far too high. The methods' agreement is therefore also counted without it."], "members": [{"member": "H₂", "note": "A path with no barrier was found."}, {"member": "H₂O", "rev-vdW-DF2": 0.35, "RPBE": 0.87}, {"member": "NH₃", "r²SCAN+rVV10": 0.04, "rev-vdW-DF2": 0.11, "RPBE": 0.73}, {"member": "N₂H₄", "r²SCAN+rVV10": -1.09, "rev-vdW-DF2": -0.88, "RPBE": 0.13}]}, {"quantity": "the adsorption energy, in eV", "methods_and_checks": ["Plane-wave PAW DFT on slabs in the DFT code, with no zero-point terms. A learned potential proposed the structures, r²SCAN+rVV10 converged them, and any other method is a single point on those. This sort of step missed our check against measurements. Against 10 barriers from the gas to the dissociation of H₂, CH₄ and NH₃ on elemental metals, derived from experiments, r²SCAN+rVV10 was off by 0.34 eV on average (55% of their mean size), and too low in 9. Of 24 differences over 0.3 eV between those cases, r²SCAN+rVV10 had the right sign in 24, and was off by 0.26 eV (35%) on average. Most of the references are for a rigid face, where ours relaxes. That of H₂ on Ru is on the way in from the gas, where ours is a later saddle. No precursor was checked. RPBE has no dispersion term, so can put a state that dispersion binds, as it does a large adsorbed molecule, far too high. The methods' agreement is therefore also counted without it."], "members": [{"member": "H₂", "r²SCAN+rVV10": -0.05, "rev-vdW-DF2": -0.04, "RPBE": 0.03}, {"member": "H₂O", "r²SCAN+rVV10": -0.65, "rev-vdW-DF2": -0.48, "RPBE": -0.03}, {"member": "NH₃", "r²SCAN+rVV10": -1.4, "rev-vdW-DF2": -1.23, "RPBE": -0.67}, {"member": "N₂H₄", "r²SCAN+rVV10": -1.85, "rev-vdW-DF2": -1.59, "RPBE": -0.62}], "agreement": {"margin": 0.03, "all methods but RPBE": {"on_each_member's_sign": {"agree": 4, "disagree": 0}, "on_each_pair's_order": {"agree": 6, "disagree": 0}}, "all methods": {"on_each_member's_sign": {"agree": 2, "disagree": 0, "too_close_to_tell": 2}, "on_each_pair's_order": {"agree": 5, "disagree": 1}}, "rev-vdW-DF2 against r²SCAN+rVV10": {"on_each_member's_sign": {"agree": 4, "disagree": 0}, "on_each_pair's_order": {"agree": 6, "disagree": 0}, "mean_difference": 0.152, "mean_absolute_difference_as_percent_of_the_mean_size": 15.4, "mean_absolute_difference_in_changes_between_members_as_percent_of_their_mean_size": 12.2}, "RPBE against r²SCAN+rVV10": {"on_each_member's_sign": {"agree": 2, "disagree": 0, "too_close_to_tell": 2}, "on_each_pair's_order": {"agree": 5, "disagree": 1}, "mean_difference": 0.665, "mean_absolute_difference_as_percent_of_the_mean_size": 67.3, "mean_absolute_difference_in_changes_between_members_as_percent_of_their_mean_size": 57.9}}}, {"quantity": "the reaction energy, in eV", "methods_and_checks": ["Plane-wave PAW DFT on slabs in the DFT code, with no zero-point terms. A learned potential proposed the structures, r²SCAN+rVV10 converged them, and any other method is a single point on those. This sort of step missed our check against measurements. Against 10 barriers from the gas to the dissociation of H₂, CH₄ and NH₃ on elemental metals, derived from experiments, r²SCAN+rVV10 was off by 0.34 eV on average (55% of their mean size), and too low in 9. Of 24 differences over 0.3 eV between those cases, r²SCAN+rVV10 had the right sign in 24, and was off by 0.26 eV (35%) on average. Most of the references are for a rigid face, where ours relaxes. That of H₂ on Ru is on the way in from the gas, where ours is a later saddle. No precursor was checked. RPBE has no dispersion term, so can put a state that dispersion binds, as it does a large adsorbed molecule, far too high. The methods' agreement is therefore also counted without it."], "members": [{"member": "H₂", "r²SCAN+rVV10": -1.07, "rev-vdW-DF2": -0.85, "RPBE": -0.6}, {"member": "H₂O", "note": "In RPBE another of its products lies lower.", "rev-vdW-DF2": -0.1, "RPBE": 0.5}, {"member": "NH₃", "rev-vdW-DF2": -0.8, "RPBE": -0.11}, {"member": "N₂H₄", "r²SCAN+rVV10": -2.16, "rev-vdW-DF2": -1.82, "RPBE": -0.75}]}]}